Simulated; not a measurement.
{"formula": "La2MnNi3Sb4", "space_group": "P-4m2", "property": "electric field gradients and quadrupole couplings", "method": {"name": "r²SCAN", "program": "our DFT code", "known_error": "In our tests on 74 crystals, none a known magnet or with a U, 83 quadrupole couplings lay typically 10% from the measured ones, but small ones can be far off, and in four salts with nearly degenerate d orbitals Fe's Mössbauer splittings were mostly 1.6 to 3 times too large."}, "notes": ["The gradients are for atoms at rest. Vzz is the tensor's principal value of largest size. A coupling is the size of eQVzz/h, for the isotope's tabulated quadrupole moment Q (Stone, IAEA, INDC(NDS)-0833, 2021). A site's number counts its element's sites in the structure's order.", "Spin–orbit coupling is left out, which can move the gradients at and beside Sb. In our tests it moved some heavy elements' by next to nothing, and Bi's in Bi₂Se₃ by over half.", "The gradients are those of the magnetic state, whose order, uneven filling of the orbitals or slight distortion can give a site a gradient or an asymmetry that the structure's symmetry forbids. Where it makes a site's atoms differ, the largest is given. An NQR line leaves out the hyperfine field of that order, which would split it.", "The remaining notes are on the crystal's structure and ground state.", "r²SCAN can give a metal moments that are too large, or that the real one lacks, and can choose the wrong order."], "caution": "Some of these results are doubtful; see the notes after them.", "structure": {"cell": {"a": 4.517, "c": 10.313}, "sites": [["La", "2g", 0, 0.5, 0.2523], ["Mn", "1a", 0, 0, 0], ["Ni", "1b", 0.5, 0.5, 0], ["Ni", "2g", 0, 0.5, 0.6152], ["Sb", "1c", 0.5, 0.5, 0.5], ["Sb", "1d", 0, 0, 0.5], ["Sb", "2g", 0, 0.5, 0.862]], "relaxed_in": "r²SCAN", "starting_structure": "a calculated one from the Alexandria database"}, "values": {"sites": {"La": {"Vzz_1e21_V_per_m2": 1.58, "asymmetry": 0.25, "isotope": "139La", "quadrupole_coupling_size_MHz": 7.88, "highest_NQR_line_MHz": 1.68}, "Mn": {"Vzz_1e21_V_per_m2": -0.95, "asymmetry": 0.0, "isotope": "55Mn", "quadrupole_coupling_size_MHz": 7.61, "highest_NQR_line_MHz": 2.28}, "Ni1": {"Vzz_1e21_V_per_m2": -0.81, "asymmetry": 0.0, "isotope": "61Ni", "quadrupole_coupling_size_MHz": 3.17, "highest_NQR_line_MHz": 1.59}, "Ni2": {"Vzz_1e21_V_per_m2": 0.91, "asymmetry": 0.9, "isotope": "61Ni", "quadrupole_coupling_size_MHz": 3.57, "highest_NQR_line_MHz": 2.01}, "Sb1": {"Vzz_1e21_V_per_m2": -18.7, "asymmetry": 0.0, "Vzz_axis": "along c", "isotope": "121Sb", "quadrupole_coupling_size_MHz": 246, "highest_NQR_line_MHz": 73.7}, "Sb2": {"Vzz_1e21_V_per_m2": -21.2, "asymmetry": 0.0, "Vzz_axis": "along c", "isotope": "121Sb", "quadrupole_coupling_size_MHz": 279, "highest_NQR_line_MHz": 83.6}, "Sb3": {"Vzz_1e21_V_per_m2": -5.06, "asymmetry": 0.17, "Vzz_axis": "at right angles to c", "isotope": "121Sb", "quadrupole_coupling_size_MHz": 66.4, "highest_NQR_line_MHz": 19.8}}}, "ground_state": {"method": "r²SCAN", "program": "our DFT code", "energy_above_hull_meV_per_atom": 80, "magnetic_order": "antiferromagnetic"}, "notes_on_the_results": {"notes": ["By Löwdin's projections, Sb1's p orbital along the axis of Vzz holds 1.32 electrons, and the two across it 1.11 each on average; Sb2's p orbital along the axis of Vzz holds 1.32 electrons, and the two across it 1.10 each on average; Sb3's p orbital along the axis of Vzz holds 1.33 electrons, and the two across it 1.31 each on average. These counts move charge from anions to cations, so they compare only between sites with like neighbours, and to about 0.03 electron. In our tests such counts followed large changes of a gradient, but not always those of about 10%.", "The gradient at Ni1 and Ni2 is less sure than the known error says. In our repeats of gradients over 0.3 × 10²¹ V/m² that passed our other checks, our DFT code's and VASP's sizes differed by over a quarter at 17 of 48 sites of Ni and 12 of 44 of Ir, against 4% of all others.", "At La, Mn, Ni1 and Ni2, a coarser mesh of k-points may change the gradient by up to a quarter, or by 0.04 × 10²¹ V/m² where it is small.", "Where the asymmetry is near 1, Vzz's sign and axis say little."]}, "run_times": {"this_property": ["Our DFT code, r²SCAN single point with electric field gradients, 2 runs (20 atoms, spin-polarised): 60 s (243 k-points) and 85 s (512 k-points) on 16 vCPUs (AMD EPYC).", "Our DFT code, r²SCAN single point (20 atoms, 256 k-points, spin-polarised): 74 s on 16 vCPUs (AMD EPYC).", "Together these used 58 vCPU-minutes."]}}